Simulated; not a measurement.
{"formula": "PdCd2Ga", "space_group": "P6_3/mmc", "property": "plasma frequency and Fermi velocity", "method": {"name": "r²SCAN", "program": "The DFT code and BoltzTraP2 26.3.1", "known_error": "In our tests on 28 metals, its plasma frequencies missed the measured ones by 13% in the median and were mostly too high, most of all in the magnets Fe and FeSn, at 1.7 and 2.6 times the measured."}, "notes": ["BoltzTraP2 interpolated the bands from 728 irreducible k-points. The sums over the Fermi surface are at 300 K, without spin–orbit coupling. The plasma frequency is Drude's, unscreened. All electrons are taken to have one mean free path λ, which isn't calculated. Correlations that make electrons heavier are left out."], "structure": {"cell": {"a": 4.401, "c": 8.81}, "sites": [["Pd", "2c", "1/3", "2/3", 0.25], ["Cd", "4f", "1/3", "2/3", 0.5777], ["Ga", "2b", 0, 0, 0.25]], "relaxed_in": "r²SCAN", "starting_structure": "a calculated one from the Alexandria database"}, "values": {"plasma_frequency_eV": 6.27, "rms_fermi_velocity_1e5_m_per_s": 10.8, "resistivity_times_mean_free_path_1e-16_ohm_m2": 14.3, "lowest_plasma_frequency_eV": 3.8, "highest_plasma_frequency_eV": 7.19, "resistivity_times_mean_free_path_along_best_axis_1e-16_ohm_m2": 11.3, "resistivity_times_mean_free_path_along_worst_axis_1e-16_ohm_m2": 30.8}, "ground_state": {"method": "r²SCAN", "program": "dft", "energy_above_hull_meV_per_atom": 2, "magnetic_order": "none"}, "notes_on_the_results": {"notes": ["The plasma frequency is 7.19 eV in the ab plane and 3.80 along c, with a root mean square of 6.27. On their own k-mesh, these sums have 0.24 states per eV and atom at the Fermi level.", "The resistivity times λ is 11.3 × 10⁻¹⁶ Ω m² in the ab plane and 30.8 along c, with a harmonic mean of 14.3."]}, "run_times": {"this_property": ["r²SCAN single point with band energies, 2 runs (8 atoms, 405 k-points): 17 s (bands at 64 k-points) and 23 s (bands at 135 k-points) on 4 vCPUs (Intel Xeon).", "r²SCAN single point with band energies, 5 runs (8 atoms, 405 k-points): from 8 s (bands at 728 k-points) to 15 s (bands at 320 k-points) on 16 vCPUs, summing to 58 s.", "BoltzTraP2, band interpolation and Boltzmann transport, 4 runs (8 atoms, 6 bands): from 8 s (64 irreducible k-points) to 18 s (728 irreducible k-points) on 4 vCPUs (AMD EPYC), summing to 53 s.", "Together these used 22 vCPU-minutes."]}}